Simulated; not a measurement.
{"formula": "NaLiSnO3", "space_group": "C2/m", "property": "electric field gradients and quadrupole couplings", "method": {"name": "r²SCAN", "program": "dft", "known_error": "In our tests on 74 crystals, 83 quadrupole couplings of various elements lay typically 10% from the measured ones, and within 25% four times in five, though small ones can be far off."}, "notes": ["The gradients are for atoms at rest. Vzz is the tensor's principal value of largest size. A coupling is the size of eQVzz/h, for the isotope's tabulated quadrupole moment Q (Stone, IAEA, INDC(NDS)-0833, 2021). A site's number counts its element's sites in the structure's order.", "Spin–orbit coupling is left out, which can move the gradients at and beside Sn. In our tests it moved some heavy elements' by next to nothing, and Bi's in Bi₂Se₃ by over half.", "The remaining notes are on the crystal's structure and ground state.", "The gap in r²SCAN is typically 20 to 30% too narrow, by our tests."], "caution": "Some of these results are doubtful; see the notes after them.", "structure": {"cell": {"a": 5.429, "b": 9.311, "c": 5.5, "beta": 107.66}, "sites": [["Na", "4g", 0, 0.3438, 0], ["Li", "2a", 0, 0, 0], ["Li", "2d", 0, 0.5, 0.5], ["Sn", "4h", 0, 0.1671, 0.5], ["O", "4i", 0.1994, 0, 0.7295], ["O", "8j", 0.2425, 0.3269, 0.7118]], "relaxed_in": "r²SCAN", "starting_structure": "a calculated one from the Open Quantum Materials Database"}, "values": {"sites": {"Na": {"Vzz_1e21_V_per_m2": 0.46, "asymmetry": 0.92, "Vzz_axis": "along b", "isotope": "23Na", "quadrupole_coupling_size_MHz": 1.17, "highest_NQR_line_MHz": 0.661}, "Li1": {"Vzz_1e21_V_per_m2": -0.22, "asymmetry": 0.25, "isotope": "7Li", "quadrupole_coupling_size_MHz": 0.213, "highest_NQR_line_MHz": 0.108}, "Li2": {"Vzz_1e21_V_per_m2": 0.127, "asymmetry": 0.03, "isotope": "7Li", "quadrupole_coupling_size_MHz": 0.122, "highest_NQR_line_MHz": 0.061}, "Sn": {"Vzz_1e21_V_per_m2": 3.74, "asymmetry": 0.41}, "O1": {"Vzz_1e21_V_per_m2": -5.24, "asymmetry": 0.78, "isotope": "17O", "quadrupole_coupling_size_MHz": 3.24, "highest_NQR_line_MHz": 0.89}, "O2": {"Vzz_1e21_V_per_m2": -5.85, "asymmetry": 0.7, "isotope": "17O", "quadrupole_coupling_size_MHz": 3.62, "highest_NQR_line_MHz": 1.01}}}, "ground_state": {"method": "r²SCAN", "program": "dft", "energy_above_hull_meV_per_atom": 8, "magnetic_order": "none"}, "notes_on_the_results": {"notes": ["Where the asymmetry is near 1, Vzz's sign and axis say little."]}, "run_times": {"this_property": ["r²SCAN single point with electric field gradients (12 atoms, 288 k-points): 8 s on 4 vCPUs (AMD EPYC)."]}}